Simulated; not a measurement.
{"formula": "LiAc2MoO6", "space_group": "P2_1/c", "property": "Bader charges", "method": {"name": "r²SCAN+U (U = 2.7 eV on Mo), with Bader's analysis of the density", "program": "our DFT code", "known_error": "In our tests on over 100 crystals, our DFT code's and VASP's mean charges of an element differed by 0.01 e in the median, and by about 0.3 e at most, in perchlorates, where our DFT code's match a calculation with all the electrons."}, "notes": ["A Bader charge is not an oxidation state: in a salt it's usually smaller, and in an alloy it also counts how the atoms share the space.", "Our own script averages the atoms' charges, and gives any maximum of the density on a bond between two like atoms of a non-metal or metalloid to those atoms.", "The values leave out spin–orbit coupling.", "The remaining notes are on the crystal's structure and ground state.", "The gap in r²SCAN+U may be too narrow, but a U on Mo or W can also open a gap in a crystal that is really a metal.", "r²SCAN+U can choose the wrong magnetic order, or give one to a crystal that really has none.", "A U can give moments to a compound with one d electron that really has none, as it does the metal SrVO₃, and VO₂, whose ions really pair."], "structure": {"cell": {"a": 5.724, "b": 5.634, "c": 9.977, "beta": 125.5}, "sites": [["Li", "2a", 0, 0, 0], ["Ac", "4e", 0.2504, 0.0293, 0.7466], ["Mo", "2d", 0.5, 0, 0.5], ["O", "4e", 0.1918, 0.0056, 0.2585], ["O", "4e", 0.2598, 0.71, 0.0348], ["O", "4e", 0.3303, 0.2329, 0.0351]], "relaxed_in": "r²SCAN+U (U = 2.7 eV on Mo)", "starting_structure": "a guess, made by putting other elements into another crystal's structure, and relaxing or resizing it with learned potentials"}, "values": {"mean_charges_e": {"Li": 0.91, "Ac": 2.29, "Mo": 2.58, "O": -1.34}, "mean_basin_volumes_Å3": {"Li": 3.0, "Ac": 20.3, "Mo": 8.9, "O": 13.1}}, "ground_state": {"method": "r²SCAN+U", "program": "our DFT code", "energy_above_hull_meV_per_atom": 0, "magnetic_order": "ferromagnetic"}, "run_times": {"this_property": ["Our DFT code, r²SCAN+U single point with Bader charges (20 atoms, 160 k-points, spin-polarised): 76 s on 16 vCPUs (Intel Xeon)."]}}